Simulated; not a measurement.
{"formula": "CaZn2Sb2", "space_group": "P-3m1", "property": "a calculation that gave no result", "of": {"calculation": "an absorption spectrum with spin–orbit coupling", "settings": {"gap": "HSE06", "wavelength": 589, "thickness": 500}}, "method": {"name": "an absorption spectrum with spin–orbit coupling, for the crystal as relaxed in r²SCAN+rVV10", "program": "dft"}, "notes": ["The remaining notes are on the crystal's structure and ground state.", "The ground state's two gaps alone don't show whether spin–orbit coupling has inverted the bands.", "With spin–orbit coupling a gap in r²SCAN+rVV10 is usually too narrow, unless the bands are inverted, so it needn't be nearer the real one than the gap without."], "caution": "The crystal's structure or ground state is in some doubt; see the notes after the results.", "structure": {"cell": {"a": 4.42, "c": 7.414}, "sites": [["Ca", "1a", 0, 0, 0], ["Zn", "2d", "1/3", "2/3", 0.3683], ["Sb", "2d", "1/3", "2/3", 0.7421]], "relaxed_in": "r²SCAN+rVV10", "starting_structure": "a measured one from the Crystallography Open Database"}, "ground_state": {"method": "r²SCAN+rVV10", "program": "dft", "energy_above_hull_meV_per_atom": 0, "magnetic_order": "none"}, "notes_on_the_results": {"notes": ["With spin–orbit coupling r²SCAN's bands have no gap, against 0.16 eV without it, and a metal's spectrum with the coupling hasn't been set up here.", "The remaining notes are on the crystal's structure and ground state.", "In r²SCAN+rVV10, a gap as narrow as this crystal's is often half the real one, or less."]}, "run_times": {"this_calculation": ["r²SCAN single point, 2 runs (5 atoms): 3 s (375 k-points) and 4 s (75 k-points) on 4 vCPUs.", "r²SCAN single point with band energies, 3 runs (5 atoms, 240 k-points): from 2 s (bands at 3 k-points) to 5 s (bands at 139 k-points) on 4 vCPUs (AMD EPYC), summing to 9 s.", "r²SCAN+SOC single point with band energies (5 atoms, 144 k-points, with a search for the band edges): 51 s on 16 vCPUs (AMD EPYC).", "Together these used 15 vCPU-minutes."]}}